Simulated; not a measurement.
{"formula": "MnAl2I8", "space_group": "C2/m", "property": "effective masses", "method": {"name": "r²SCAN+U+rVV10 without spin–orbit coupling or phonons, as the bare bands' conductivity masses, averaged over each edge's carriers at 300 K", "program": "The DFT code and BoltzTraP2 26.3.1"}, "notes": ["A carrier's mass is the harmonic mean over directions.", "The distance to the next band is the least at one k-point, among the states within 0.1 eV of the edge.", "Spin–orbit coupling on its heavy atoms can change the masses markedly.", "The moments are held in their order, which a real crystal may have lost at 300 K. Another order, even of nearly the same energy, can halve or double a heavy mass.", "These masses can depend strongly on the U, and with the same U two codes differed by a quarter in one of our tests. Real carriers in such a crystal may hop as small polarons, which are left out.", "The remaining notes are on the crystal's structure and ground state.", "In our tests on five chlorides and bromides, the gap in r²SCAN with a U was up to 1.5 eV too narrow.", "With spin–orbit coupling a gap in r²SCAN+U+rVV10 is usually too narrow, so it needn't be nearer the real one than the gap without.", "r²SCAN+U+rVV10 can choose the wrong magnetic order, or give one to a crystal that really has none."], "caution": "Some of these results are doubtful; see the notes after them.", "structure": {"cell": {"a": 14.511, "b": 8.704, "c": 6.842, "beta": 91.95}, "sites": [["Mn", "2a", 0, 0, 0], ["Al", "4i", 0.1741, 0, 0.6213], ["I", "4i", 0.1736, 0, 0.2477], ["I", "4i", 0.3393, 0, 0.7378], ["I", "8j", 0.084, 0.2301, 0.757]], "relaxed_in": "r²SCAN+U+rVV10 (U = 1.7 eV on Mn)", "starting_structure": "a calculated one from the Open Quantum Materials Database"}, "values": {"electron_mass_mₑ": 0.92, "electron_masses_by_direction_mₑ": {"at 6° from the normal to the bc plane": 0.59, "along b": 0.91, "at 6° from c": 2.0}, "electron_density_of_states_mass_mₑ": 1.2, "effective_density_of_conduction_states_at_300_K_per_cm3": 3.3e+19, "distance_to_the_next_conduction_band_of_its_spin_eV": 0.18, "hole_mass_mₑ": 3.7, "hole_masses_by_direction_mₑ": {"at 18° from [10−1]": 2.6, "along b": 3.4, "at 22° from [101]": 7.6}, "hole_density_of_states_mass_mₑ": 4.1, "effective_density_of_valence_states_at_300_K_per_cm3": 2e+20, "distance_to_the_next_valence_band_of_its_spin_eV": 0.01}, "ground_state": {"method": "r²SCAN+U+rVV10", "program": "dft", "energy_above_hull_meV_per_atom": 0, "magnetic_order": "antiferromagnetic"}, "notes_on_the_results": {"notes": ["The magnetic cell is twice as large as the crystal's primitive cell. That folds the bands, so the next band can be the same one, brought from another wavevector.", "The remaining notes are on the crystal's structure and ground state.", "The crystal's relaxation moved far from the starting structure.", "The ground state's band edges weren't searched for again with spin–orbit coupling, so its gap with that may be too wide."], "on_the_method": {"known_error": "We have no test on magnets or on bands as narrow as its holes', whose masses depend strongly on the functional and the U, and whose real carriers often hop as small polarons."}}, "run_times": {"this_property": ["r²SCAN+U+rVV10 single point with band energies, 6 runs (22 atoms, 45 k-points, spin-polarised): from 10 s (bands at 1 k-point) to 8.0 min (bands at 320 k-points) on 16 vCPUs, summing to 28 min.", "BoltzTraP2, band interpolation and Boltzmann transport (22 atoms, 30 bands, 402 irreducible k-points): 5 s on 4 vCPUs (AMD EPYC).", "Together these used 7.4 vCPU-hours."]}}